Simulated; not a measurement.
{"material": "amorphous SiO₂/largely crystalline HfO₂ with an oxide layer of 75% Dy and 25% Cs", "family": "dipole layers between amorphous silica and largely crystalline hafnia", "design": {"dopant": "Dy", "codopant": "Cs", "share": 25}, "added_cations_1e14_per_cm2": {"Cs": 1.81, "Dy": 5.44}, "method": "Learned potentials made this structure. NEP89 quenched the two films, and PET-MAD relaxed them, and then, with every mass set to 25 u, melted the middle of the stack at 5000 K, held it at 3200 K for 4.5 ps, cooled it to 1400 K in 9 ps and then to 100 K, and relaxed it. r²SCAN in our DFT code at 500 eV (PAW, Γ point, dipole correction) then relaxed it for up to 12 steps, towards 0.12 eV/Å. Atoms tagged 0 stayed where the potentials put them, and those tagged 2 moved as one body. The undoped stacks' and crystalline oxides' values were calculated beforehand in our DFT code, with the same PAW files. A threshold shift is the vacuum step of a blank, which is the same stack with a layer of HfO₂, less this stack's. The learned potential is poor for open 4f shells, so it melted Y in place of Dy, and only the DFT relaxation tells the two apart. There Dy is trivalent, with its 4f electrons held in the core, so their levels are left out of the gap.", "check_against_measurements": "This method missed its check: for six elements, differences between mean shifts were 0.32 V off, where 0.25 was allowed and predicting no change gives 0.44. That supports a large change's direction, and not its size. The other quantities are unchecked. No measured shift was compared for Cs. Measured with Dy alone, in other stacks: about −0.25 V from a 1 nm cap, of which an unknown share reached the interface (Van Elshocht et al., Journal of Vacuum Science and Technology B 27, 209, 2009).", "limits": "There is no silicon channel, gate metal or fixed charge, and the layer was put at the interface by hand. The potentials have no explicit long-range electrostatics. PET-MAD's energies favour large dipoles more than r²SCAN's do, so it probably exaggerates differences between layers. The slab's free faces can set its gap. The melt's height is fixed by an assumed volume for each oxide, which the added thickness mostly repeats.", "note": "This is one small glass. Its step scatters from glass to glass by 0.6 to 1.2 V, depending on the layer, so only the mean of many is a prediction. A state's shares are as our DFT code divides it among the atoms, and another division would give other shares.", "caution": "Some of these results are doubtful; see the notes after them.", "zero_of_the_shifts": "The blank only adds HfO₂ to HfO₂, which should shift nothing, yet its vacuum step lies 0.26 ± 0.05 V from that of the stack with no layer, for an unknown cause. So the zero of these shifts is unsure by about that much, and those from the blank were mostly more negative than the measured ones.", "threshold_shift_of_all_cells_V": {"mean": -0.76, "standard_error": 0.079, "cells": 125, "mean_from_the_stack_with_no_layer": -0.489}, "r2SCAN": {"vacuum_step_hafnia_less_silica_eV": -1.058, "slab_gap_eV": 4.294, "highest_filled_state_shares": {"O": 0.96, "Si": 0.02, "Hf": 0.0, "Dy": 0.01, "Cs": 0.0}, "lowest_empty_state_shares": {"O": 0.39, "Si": 0.0, "Hf": 0.61, "Dy": 0.0, "Cs": 0.0}, "threshold_shift_V": -0.87, "largest_force_left_eV_per_angstrom": 0.086, "dopants": {"Cs": {"effective_coordination_number": 9.51, "oxygen_bond_angstrom": 3.308, "share_of_its_oxygens_on_Si": 0.83, "share_of_its_oxygens_on_Hf": 0.17}, "Dy": {"effective_coordination_number": 5.3, "oxygen_bond_angstrom": 2.285, "share_of_its_oxygens_on_Si": 0.62, "share_of_its_oxygens_on_Hf": 0.38}}, "Si_O_Si_bridges": 43, "oxygens_on_one_Si": 11, "O_O_bonds": 0}, "structure_from_the_learned_potentials": {"cell_angstrom": [10.5, 10.5, 30.0], "elements": "O O O O Si O O Si Si Si O O Si O O O O Si Si O O O O O Si Si O Si O O O O O Si Si Si O Si Si Si Si O O O O O O Si O O O O O O O O O O Si Si Si O O Si O O Si O O O Si O O O O O Hf O O Hf O O O O Hf O O O O O O O Hf O Hf O Hf O O Hf O O Hf Hf Hf Hf O Hf Hf O O Hf O O Hf O O O O O O Hf Hf O Hf O O O O O Hf Hf Hf O O Hf O Hf O O Hf O O O Dy Dy Dy O O O O Dy O Cs Dy Cs O O O O O Dy", "tags": "101101000001100010010001011001010111111110001101100101011110111010010001211112222122122111112211122211121112211212122121211121121212222212211222111111111111111111", "positions_angstrom": [[1.8, 5.511, 10.745], [8.428, 9.501, 7.636], [1.252, 2.49, 9.817], [1.143, 3.196, 12.216], [6.46, 1.243, 6.16], [7.284, 6.355, 11.296], [7.334, 5.438, 5.877], [0.918, 10.482, 6.674], [5.293, 10.36, 8.404], [8.407, 6.592, 6.335], [3.147, 2.494, 6.243], [9.335, 5.013, 12.667], [7.599, 7.973, 11.4], [2.041, 4.934, 6.213], [6.105, 4.55, 8.126], [6.341, 0.931, 7.752], [5.249, 10.287, 10.027], [0.314, 2.493, 8.486], [7.405, 8.448, 8.332], [1.62, 0.113, 10.296], [0.814, 1.424, 7.396], [8.409, 8.034, 5.504], [5.873, 8.886, 7.943], [4.995, 5.126, 10.488], [0.693, 5.272, 7.081], [6.303, 0.054, 11.244], [5.567, 0.858, 12.416], [3.574, 0.929, 6.288], [9.287, 2.164, 8.88], [4.924, 2.817, 10.19], [3.861, 0.274, 7.764], [0.524, 9.135, 14.106], [2.281, 0.068, 5.776], [0.723, 9.547, 9.497], [1.949, 4.636, 12.144], [8.879, 6.008, 11.547], [5.998, 3.358, 12.644], [0.799, 6.422, 9.853], [9.077, 1.05, 10.111], [8.776, 4.779, 15.672], [1.405, 0.066, 14.076], [7.872, 6.982, 7.827], [10.147, 10.115, 5.725], [5.003, 0.852, 5.49], [6.66, 9.116, 12.038], [0.948, 8.035, 10.127], [0.218, 3.897, 7.745], [6.382, 1.908, 13.424], [1.774, 0.756, 12.591], [9.927, 5.966, 6.31], [1.153, 6.205, 8.308], [1.591, 5.726, 13.281], [7.592, 0.254, 5.499], [0.273, 1.15, 14.637], [3.555, 4.084, 8.253], [7.551, 0.836, 10.568], [3.506, 4.104, 12.322], [7.938, 1.474, 13.408], [1.159, 1.55, 11.244], [6.264, 4.364, 6.495], [4.899, 3.825, 11.543], [9.716, 10.11, 9.741], [9.764, 5.963, 10.192], [4.898, 4.13, 9.167], [9.967, 1.519, 11.419], [6.743, 2.852, 6.045], [3.355, 4.049, 6.628], [8.254, 6.242, 15.157], [0.94, 9.397, 7.878], [4.732, 4.597, 5.939], [8.635, 9.6, 6.027], [7.664, 8.506, 9.896], [4.461, 9.651, 22.695], [6.997, 9.36, 15.424], [8.515, 4.542, 17.251], [5.246, 2.998, 19.752], [9.484, 4.34, 19.04], [7.23, 0.905, 24.455], [1.932, 9.65, 22.489], [0.69, 2.652, 24.077], [7.23, 7.908, 24.466], [5.36, 5.891, 19.443], [7.23, 4.4, 24.461], [4.787, 4.406, 24.503], [4.249, 1.109, 19.155], [4.786, 7.9, 24.506], [4.466, 2.654, 22.69], [8.381, 7.923, 20.912], [8.887, 1.043, 16.925], [8.034, 4.495, 20.629], [2.898, 6.164, 18.675], [3.08, 7.826, 20.802], [5.935, 2.652, 24.084], [9.708, 9.651, 22.698], [4.137, 4.406, 18.793], [0.049, 6.069, 18.767], [6.974, 2.454, 20.466], [4.788, 0.904, 24.506], [7.181, 6.16, 22.506], [5.934, 9.651, 24.087], [9.421, 8.25, 16.669], [5.278, 0.97, 17.45], [9.574, 0.893, 18.807], [0.685, 6.152, 24.08], [1.587, 2.692, 20.349], [1.714, 9.704, 20.277], [8.398, 0.904, 20.836], [3.347, 7.902, 22.975], [5.93, 6.153, 24.087], [7.995, 3.526, 15.006], [0.434, 4.401, 20.629], [8.594, 7.904, 22.988], [3.006, 4.426, 20.768], [7.18, 9.653, 22.502], [7.049, 6.415, 20.341], [4.464, 6.154, 22.687], [10.042, 4.406, 24.508], [8.018, 2.546, 18.832], [1.983, 7.905, 24.453], [5.847, 8.199, 20.187], [9.71, 6.156, 22.694], [1.599, 6.136, 20.317], [7.207, 9.639, 20.444], [3.067, 0.973, 20.868], [3.35, 4.403, 22.972], [3.336, 9.707, 18.938], [2.891, 2.63, 18.721], [1.937, 2.654, 22.489], [7.956, 6.825, 18.631], [1.983, 4.399, 24.446], [4.24, 7.755, 19.0], [3.352, 0.902, 22.972], [8.598, 4.404, 22.986], [10.043, 0.904, 24.506], [9.713, 2.656, 22.694], [0.688, 9.65, 24.079], [0.603, 7.972, 20.333], [8.6, 0.903, 22.984], [1.983, 0.9, 24.443], [5.147, 4.027, 17.174], [9.74, 8.026, 18.682], [1.934, 6.158, 22.493], [10.041, 7.9, 24.51], [7.185, 2.658, 22.5], [10.356, 6.733, 14.141], [9.101, 10.139, 15.372], [4.949, 10.157, 15.799], [9.055, 7.63, 12.166], [0.574, 0.913, 20.463], [2.844, 10.38, 14.83], [5.878, 0.657, 20.3], [6.838, 2.631, 16.76], [8.326, 9.628, 18.834], [2.749, 3.174, 15.428], [9.658, 2.841, 13.559], [3.313, 8.44, 12.044], [10.323, 4.701, 15.175], [5.083, 8.19, 17.216], [5.732, 1.724, 14.893], [0.13, 2.733, 18.736], [0.408, 9.789, 18.569], [7.222, 7.565, 16.609]]}, "structure_after_r2SCAN": {"cell_angstrom": [10.5, 10.5, 30.0], "elements": "O O O O Si O O Si Si Si O O Si O O O O Si Si O O O O O Si Si O Si O O O O O Si Si Si O Si Si Si Si O O O O O O Si O O O O O O O O O O Si Si Si O O Si O O Si O O O Si O O O O O Hf O O Hf O O O O Hf O O O O O O O Hf O Hf O Hf O O Hf O O Hf Hf Hf Hf O Hf Hf O O Hf O O Hf O O O O O O Hf Hf O Hf O O O O O Hf Hf Hf O O Hf O Hf O O Hf O O O Dy Dy Dy O O O O Dy O Cs Dy Cs O O O O O Dy", "tags": "101101000001100010010001011001010111111110001101100101011110111010010001211112222122122111112211122211121112211212122121211121121212222212211222111111111111111111", "positions_angstrom": [[1.753, 5.596, 10.724], [8.428, 9.501, 7.636], [1.249, 2.562, 9.821], [1.038, 3.387, 12.242], [6.46, 1.243, 6.16], [7.247, 6.518, 11.337], [7.334, 5.438, 5.877], [0.918, 10.482, 6.674], [5.293, 10.36, 8.404], [8.407, 6.592, 6.335], [3.147, 2.494, 6.243], [9.361, 5.212, 12.577], [7.575, 8.131, 11.405], [2.041, 4.934, 6.213], [6.105, 4.55, 8.126], [6.341, 0.931, 7.752], [5.246, 10.372, 10.037], [0.314, 2.493, 8.486], [7.405, 8.448, 8.332], [1.57, 0.177, 10.307], [0.814, 1.424, 7.396], [8.409, 8.034, 5.504], [5.873, 8.886, 7.943], [4.95, 5.219, 10.411], [0.693, 5.272, 7.081], [6.282, 0.208, 11.258], [5.62, 1.073, 12.435], [3.574, 0.929, 6.288], [9.287, 2.164, 8.88], [4.882, 2.877, 10.233], [3.861, 0.274, 7.764], [0.618, 9.354, 13.985], [2.281, 0.068, 5.776], [0.698, 9.598, 9.5], [1.892, 4.786, 12.143], [8.855, 6.176, 11.47], [6.027, 3.626, 12.529], [0.768, 6.494, 9.824], [9.074, 1.088, 10.126], [8.56, 5.495, 15.434], [1.335, 0.348, 14.053], [7.872, 6.982, 7.827], [10.147, 10.115, 5.725], [5.003, 0.852, 5.49], [6.657, 9.279, 12.058], [0.95, 8.092, 10.123], [0.218, 3.897, 7.745], [6.35, 2.24, 13.384], [1.802, 0.969, 12.57], [9.927, 5.966, 6.31], [1.153, 6.205, 8.308], [1.58, 5.918, 13.252], [7.592, 0.254, 5.499], [0.172, 1.421, 14.553], [3.555, 4.084, 8.253], [7.544, 0.944, 10.584], [3.452, 4.234, 12.305], [7.916, 1.86, 13.538], [1.109, 1.657, 11.242], [6.264, 4.364, 6.495], [4.833, 3.982, 11.51], [9.681, 10.134, 9.745], [9.703, 6.09, 10.097], [4.898, 4.13, 9.167], [9.944, 1.581, 11.42], [6.743, 2.852, 6.045], [3.355, 4.049, 6.628], [8.269, 6.978, 14.794], [0.94, 9.397, 7.878], [4.732, 4.597, 5.939], [8.635, 9.6, 6.027], [7.602, 8.6, 9.887], [3.998, 10.742, 22.472], [6.714, 9.979, 15.274], [8.076, 5.592, 16.982], [4.795, 4.059, 19.535], [9.027, 5.468, 18.834], [6.767, 1.996, 24.231], [1.469, 10.74, 22.266], [0.227, 3.743, 23.854], [6.766, 8.998, 24.243], [4.899, 6.898, 19.289], [6.766, 5.491, 24.238], [4.323, 5.496, 24.28], [3.822, 2.166, 18.955], [4.323, 8.99, 24.283], [4.002, 3.745, 22.467], [7.954, 9.013, 20.661], [8.566, 2.01, 16.68], [7.582, 5.533, 20.425], [2.475, 7.213, 18.444], [2.646, 8.891, 20.587], [5.472, 3.743, 23.86], [9.245, 10.742, 22.474], [3.71, 5.441, 18.524], [-0.349, 7.146, 18.587], [6.537, 3.541, 20.236], [4.325, 1.995, 24.283], [6.718, 7.251, 22.282], [5.47, 10.742, 23.864], [8.968, 9.097, 16.658], [4.908, 1.921, 17.308], [9.143, 1.962, 18.618], [0.221, 7.243, 23.856], [1.132, 3.778, 20.116], [1.296, 10.762, 20.05], [7.949, 1.989, 20.619], [2.884, 8.993, 22.751], [5.466, 7.244, 23.864], [7.742, 4.243, 14.826], [-0.034, 5.477, 20.425], [8.131, 8.994, 22.765], [2.546, 5.493, 20.53], [6.716, 10.744, 22.278], [6.561, 7.467, 20.171], [4.0, 7.245, 22.464], [9.579, 5.497, 24.285], [7.558, 3.561, 18.576], [1.52, 8.996, 24.23], [5.414, 9.242, 20.007], [9.247, 7.246, 22.47], [1.18, 7.192, 20.101], [6.733, 10.73, 20.228], [2.61, 2.039, 20.637], [2.886, 5.494, 22.748], [2.937, 10.738, 18.711], [2.453, 3.685, 18.482], [1.473, 3.745, 22.266], [7.567, 7.692, 18.511], [1.52, 5.49, 24.223], [3.828, 8.766, 18.807], [2.888, 1.993, 22.749], [8.134, 5.495, 22.763], [9.58, 1.994, 24.283], [9.249, 3.747, 22.471], [0.225, 10.74, 23.855], [0.179, 9.03, 20.206], [8.137, 1.994, 22.76], [1.52, 1.991, 24.219], [4.756, 5.005, 16.934], [9.249, 9.071, 18.668], [1.47, 7.249, 22.27], [9.578, 8.991, 24.287], [6.722, 3.749, 22.276], [10.409, 7.189, 13.945], [8.743, 10.874, 15.349], [4.748, 10.833, 15.802], [9.092, 7.816, 12.03], [0.137, 1.99, 20.223], [2.73, 10.818, 14.889], [5.422, 1.743, 20.127], [6.448, 3.53, 16.557], [7.858, 10.724, 18.631], [2.522, 3.575, 15.352], [9.608, 3.283, 13.684], [3.291, 8.676, 12.08], [10.134, 5.205, 15.154], [4.855, 8.987, 17.106], [5.589, 2.276, 14.798], [-0.345, 3.835, 18.532], [-0.049, 10.805, 18.408], [7.019, 8.139, 16.362]]}, "notes_on_the_results": {"known_limit": "Where our DFT code holds a lanthanide's 4f shell in the core, it uses pslibrary's PAW files with an added f projector. That projector was set by agreement with VASP, so a repeat in VASP isn't wholly independent. "}, "run_times": ["melt and quench of 2 cells with the learned potential PET-MAD, 64 runs (162 atoms): 1,912 to 5,877 s each on 4 vCPUs (AMD EPYC, Intel Xeon).", "r²SCAN relaxation in our DFT code, 126 runs (162 atoms): 134 to 1,678 s each on 16 vCPUs (AMD EPYC, Intel Xeon).", "HSE06 single point in our DFT code, 4 runs (162 atoms): 499 to 772 s each on 16 vCPUs (AMD EPYC)."]}